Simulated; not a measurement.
{"formula": "Al2O3", "space_group": "R-3c", "property": "point defect", "of": {"defect": "interstitial Si"}, "method": {"name": "DD-RSH-CAM supercell at one k-point, with the atoms relaxed from where r²SCAN left them after a search in PBEsol, and corrected for its size, with r²SCAN's changes of energy in a larger supercell of 190 atoms", "program": "VASP 6.6.1, with our DFT code for the band gap and the permittivities, and pydefect 0.10.1 for the correction", "known_error": "This sort of defect wasn't checked systematically, but donors' levels deeper than 0.1 eV were 0.4 eV from measured ones on average, and anion vacancies' 0.2 eV; those tests had no larger supercell and no relaxation in the hybrid. This method failed a later check on impurities of many sorts, though it would have passed without the cases in Ge. It missed 6 of 24 measured levels, and we allowed at most a fifth. With each missed one put at a band edge, it was off by 19% of the gap on average, and a guess of mid-gap by 28%. That leaves out 82 more, which it hadn't settled or hadn't been run for. Of the 17 in hosts other than Ge it missed 3, and was off by 14%, against that guess's 25%."}, "notes": ["Charges from +4 to −4 were calculated, in a supercell of 80 atoms whose images lie 9.5 Å apart. There, at one mean-value k-point, away from Γ, VASP relaxed 30 defect structures with PBEsol, and then, with r²SCAN, the best at each charge that the defect held. A relaxation stops, often at its first step in the second functional, once it is predicted to gain under 4 meV more in the first or 8 meV in the second, and that gain is counted. One that runs out of steps may have up to 50 meV left. The size correction (after Kumagai and Oba) uses a static permittivity of 9.3 to 11.3 by axis.", "Only its likeliest places were calculated, so a lower one may have been missed.", "The remaining notes are on the crystal's structure and ground state.", "The gap in r²SCAN is typically 20 to 30% too narrow, by our tests."], "caution": "Some of these results are doubtful; see the notes after them.", "structure": {"cell": {"a": 4.759, "c": 12.995}, "sites": [["Al", "12c", 0, 0, 0.1481], ["O", "18e", 0.3064, 0, 0.25]], "relaxed_in": "r²SCAN", "starting_structure": "a measured one from the Crystallography Open Database"}, "values": {"stable_charges": null, "transition_levels": null}, "ground_state": {"method": "r²SCAN", "program": "our DFT code", "energy_above_hull_meV_per_atom": 0, "magnetic_order": "none"}, "notes_on_the_results": {"notes": ["VASP then relaxed the perfect cell and nine of the defect's structures in DD-RSH-CAM, on the same lattice. The perfect cell's atoms hardly moved. The valence-band top is the perfect cell's highest level, moved by r²SCAN's step from its k-point to the true top. The gap of 10.05 eV is DD-RSH-CAM's by our DFT code on r²SCAN's structure, less the 0.01 eV by which relaxing narrowed it at the cell's k-point. DD-RSH-CAM's share of exact exchange falls from 100% at short range to 33% at long range, which is the inverse of the crystal's electronic permittivity, and is half way between at 0.3 Å.", "With r²SCAN, VASP also relaxed the states that are stable or nearly so in a larger supercell, of 190 atoms whose images lie 12.7 Å apart, and corrected them likewise. That changed their energies by −0.13 eV at +4, −0.12 eV at +3, −0.20 eV at +2, −0.23 eV at +1, −0.22 eV at 0, −0.31 eV at −1, −0.52 eV at −2, −0.41 eV at −3 and −0.32 eV at −4. DD-RSH-CAM wasn't run in that cell, and its energies at those charges are given the same changes. A still larger cell might move a level by up to as much again, either way.", "Its levels in DD-RSH-CAM aren't settled, since not every run finished soundly.", "Counting from the valence-band top, the study from r²SCAN's energies, in HSE06's gap of 8.1 eV, has (+4/+2) at 5.04 eV; (+2/0) at 6.02 eV; (0/−2) at 6.44 eV; (−2/−4) at 8.08 eV. That puts (+4/+2) 3.05 eV, (+2/0) 2.07 eV, (0/−2) 1.65 eV and (−2/−4) 0.01 eV below HSE06's conduction-band bottom.", "These further numbers aren't settled. By DD-RSH-CAM's own states, at +4, +3, +2, +1, 0, −1, −2 and −3, (+4/+2) lies 3.64 eV below the conduction-band bottom, (+2/0) lies 2.73 eV below the conduction-band bottom, (0/−2) lies 2.31 eV below the conduction-band bottom and (−2/−3) lies 0.00 eV below the conduction-band bottom.", "The functionals r²SCAN and HSE06 agree that this defect can turn positive (a donor level) or negative (an acceptor level), and that it is stable at a charge of +4, +2, 0, −2 and −4. A level counts here however deep it is, and needn't dope the crystal. The defect has no settled list of charges in DD-RSH-CAM. Of the levels that can be compared, (−2/−4) differs most: r²SCAN and HSE06 put it 100% and 98% of the way up their gaps, and differ by 2% of the gap. Levels that aren't settled in DD-RSH-CAM are left out of this comparison, and the functionals may differ more on those. These results aren't independent: each hybrid starts from r²SCAN's structures and spins and tries no other charge, and r²SCAN takes HSE06's band edges.", "Across a series of dopants between the atoms in this crystal, r²SCAN, HSE06 and DD-RSH-CAM agree on the trend of the levels that all three give as values. Among 8 dopants, 30 pairs of those levels have the same charges and lie at least 5% of the gap apart in some functional, and all three put 30 of these pairs in the same order. That leaves out any level that one of them doesn't settle, on which they may agree less. On whether a dopant can turn positive, negative, both or neither anywhere in the gap, they agree for 8 of the 8 whose stable charges all three give."]}, "run_times": {"this_property": ["Our DFT code, r²SCAN DFPT permittivity and Born charges with their ground state (10 atoms, 100 k-points, further k-points of its own for the field's response): 6 s on 4 vCPUs (AMD EPYC 9R45).", "Our DFT code, RPA@r²SCAN dielectric matrix at one q-point with its ground state (10 atoms, 9 k-points, 763 empty bands, 150 eV screening cutoff): 12 s on 4 vCPUs (Intel Xeon).", "Our DFT code, DD-RSH-CAM single point (10 atoms, 4×4×4 k-mesh): 7 s on 16 vCPUs (AMD EPYC).", "Our DFT code, DD-RSH-CAM's screened stand-in single point with band energies (10 atoms, 4×4×4 k-mesh, bands at 1 k-point): 6 s on 16 vCPUs (AMD EPYC).", "Our DFT code, r²SCAN single point (10 atoms, 100 k-points): 6 s on 4 vCPUs (Intel Xeon).", "Our DFT code, HSE06 single point with band energies (10 atoms, 4×4×4 k-mesh, bands at 1 k-point): 9 s on 16 vCPUs (AMD EPYC).", "Our DFT code, r²SCAN single point with band energies (10 atoms, 6×6×6 k-mesh, bands at 4 k-points): 5 s on 4 vCPUs (Intel Xeon).", "Our DFT code, r²SCAN DFPT Γ-point phonons, permittivity and Born charges with their ground state (10 atoms, 100 k-points, further k-points of its own for the field's response): 9 s on 16 vCPUs (AMD EPYC).", "pydefect, finite-size charge corrections, 48 runs: 1 to 4 s each on 4 vCPUs (AMD EPYC), summing to 1.9 min.", "Its runs, timed or not, include those on the perfect crystal, and the semilocal search for the defect's structures."]}}